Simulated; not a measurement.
{"formula": "CdBe4Te5", "space_group": "I-4m2", "property": "dielectric response", "method": {"name": "r²SCAN perturbation theory for the field, and r²SCAN+rVV10 finite displacements for the vibrations, at 0 K", "program": "dft", "known_error": "In our tests against measurements, in r²SCAN, electronic permittivities of main-group and closed-shell compounds were typically 4% too high (65 crystals), and static ones under 20 were 4% off (85, mostly measured at room temperature)."}, "notes": ["The indices and the reflectance, at normal incidence, hold well below the gap and above the vibrations, and the polarisability is by Clausius and Mossotti's relation. A single permittivity is a mean over directions, and the single index and the reflectance follow from the mean electronic permittivity. The principal indices are listed lowest first, and the birefringence is their spread.", "Tensors have x along a and y in the plane of a and b, and a Born tensor is that of the atom at its site's listed position, with a row for each direction of the field. An element's sites are numbered in the structure's order.", "The listed frequencies are harmonic, at Γ and transverse, with each degenerate set given once. Stability away from Γ wasn't calculated.", "The static permittivity is for a cell that keeps its shape, so it leaves out any part from a piezoelectric strain.", "The values leave out spin–orbit coupling.", "The remaining notes are on the crystal's structure and ground state.", "The gap in r²SCAN+rVV10 is typically 20 to 30% too narrow, by our tests.", "With spin–orbit coupling a gap in r²SCAN+rVV10 is usually too narrow, so it needn't be nearer the real one than the gap without."], "values": {"static_permittivity": 8.99, "electronic_permittivity": 7.1, "ionic_permittivity": 1.89, "refractive_index": 2.67, "principal_refractive_indices": [2.651, 2.651, 2.694], "birefringence": 0.043, "reflectance_below_the_gap": 0.206, "electronic_polarisability_Å3_per_formula_unit": 39.3, "static_permittivity_tensor": [[9.09, 0, 0], [0, 9.09, 0], [0, 0, 8.79]], "electronic_permittivity_tensor": [[7.03, 0, 0], [0, 7.03, 0], [0, 0, 7.26]], "born_charges_e": [{"site": "Cd", "mean": 2.04, "tensor": [[1.89, 0, 0], [0, 1.89, 0], [0, 0, 2.33]]}, {"site": "Be1", "mean": 1.51, "tensor": [[1.55, 0, 0], [0, 1.51, 0], [0, 0, 1.46]]}, {"site": "Be2", "mean": 1.51, "tensor": [[1.45, 0, 0], [0, 1.69, 0], [0, 0, 1.39]]}, {"site": "Te1", "mean": -1.53, "tensor": [[-1.55, 0, 0], [0, -1.55, 0], [0, 0, -1.47]]}, {"site": "Te2", "mean": -1.72, "tensor": [[-1.83, 0, 0], [0, -1.51, 0], [0, 0, -1.82]]}, {"site": "Te3", "mean": -1.56, "tensor": [[-1.59, 0, 0], [0, -1.61, 0], [0, 0, -1.47]]}], "infrared_active_frequencies_cm-1": [40, 60, 81, 86, 97, 147, 148, 186, 396, 409, 424, 438, 456, 504], "permittivity_that_each_adds": [0.31, 0.0, 0.03, 0.02, 0.0, 0.01, 0.21, 0.17, 0.05, 0.02, 0.02, 0.73, 0.31, 0.0], "other_optical_frequencies_cm-1": [93, 148, 491, 518], "highest_polar_longitudinal_frequency_cm-1": 504}, "structure": {"cell": {"a": 4.074, "c": 29.612}, "sites": [["Cd", "2a", 0, 0, 0], ["Be", "4e", 0, 0, 0.2033], ["Be", "4e", 0, 0, 0.3905], ["Te", "2c", 0, 0.5, 0.25], ["Te", "4f", 0, 0.5, 0.0637], ["Te", "4f", 0, 0.5, 0.6565]], "relaxed_in": "r²SCAN+rVV10", "starting_structure": "a calculated one, made by putting other elements into a structure from the Materials Project or the Crystallography Open Database and relaxing it with the learned potential PET-OMat"}, "ground_state": {"method": "r²SCAN+rVV10", "program": "dft", "energy_above_hull_meV_per_atom": 34, "magnetic_order": "none"}, "notes_on_the_results": {"notes": ["Of the 1.89 that the ions add to the mean permittivity, 0.73 comes from the vibration at 438 cm⁻¹ (kinetic energy 94% Be), 0.31 from that at 40 cm⁻¹ (61% Te and 37% Cd) and 0.31 from that at 456 cm⁻¹ (94% Be). The polar vibrations' mean frequency, weighted by what each adds and taken over inverse squares, is 91 cm⁻¹.", "The lowest optical vibration's kinetic energy is 61% Te and 37% Cd, and the highest one's 99% Be."]}, "run_times": {"this_property": ["r²SCAN+rVV10 finite-difference Γ-point phonons with their ground state (10 atoms, 81 k-points): 66 s on 16 vCPUs (AMD EPYC).", "r²SCAN DFPT permittivity and Born charges with their ground state (10 atoms, 81 k-points, further k-points of its own for the field's response): 41 s on 16 vCPUs (AMD EPYC).", "Together these used 29 vCPU-minutes."]}}